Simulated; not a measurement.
{"formula": "Fe4OF7", "space_group": "P2_1", "property": "relaxed structure and formation energy", "method": {"name": "r²SCAN+U (U = 2.5 eV on Fe)", "program": "dft", "known_error": "On oxides and halides with a U in our tests, it missed measured formation enthalpies by 0.03 eV per atom and volumes by 1% on average. Its competing phases and elements may have used any of our builds. Put on one zero, their energies agreed within 0.13 meV per atom in nine of ten, but about one magnetic run in fifty ended in another state."}, "notes": ["A learned potential took the relaxation's first steps, and DFT finished it. No distortion of lower symmetry was looked for, except any that an order of spins or orbitals brings, so the crystal may be unstable against one.", "The hull is built from a list of measured and predicted phases of these elements, in the same method. Most of those were relaxed by a learned potential and then loosely by DFT, which in a few left the potential's cell as it was.", "The energies of the metals with a U, and of O₂, F₂ and Cl₂, each have a shift that is fitted to measured formation enthalpies.", "In our tests on fluorides of Cr and Co, the method favoured the metal's higher valence by about 0.2 eV per metal atom, which bears on the energy above the hull.", "A label such as Fe1 counts that element's sites, in the structure's order.", "The formation energy is relative to Fe's fitted energy, O₂'s fitted energy and F₂'s fitted energy.", "In our tests on five chlorides and bromides, the gap in r²SCAN with a U was up to 1.5 eV too narrow. We have tested no fluoride, whose gap may be several eV too narrow.", "r²SCAN+U can choose the wrong magnetic order, or give one to a crystal that really has none."], "caution": "Some of these results are doubtful; see the notes after them.", "structure": {"cell": {"a": 6.472, "b": 4.698, "c": 9.425, "beta": 90.05}, "sites": [["Fe", "2a", 0.1042, 0, 0.1363], ["Fe", "2a", 0.1247, 0.9622, 0.6343], ["Fe", "2a", 0.3707, 0.5036, 0.871], ["Fe", "2a", 0.3721, 0.4808, 0.3786], ["O", "2a", 0.1123, 0.6763, 0.781], ["F", "2a", 0.1107, 0.2644, 0.9704], ["F", "2a", 0.1282, 0.2691, 0.4821], ["F", "2a", 0.1318, 0.6882, 0.2728], ["F", "2a", 0.3555, 0.1894, 0.2187], ["F", "2a", 0.3597, 0.7993, 0.0303], ["F", "2a", 0.3789, 0.7746, 0.5284], ["F", "2a", 0.385, 0.1818, 0.7311]], "relaxed_in": "r²SCAN+U (U = 2.5 eV on Fe)", "before_relaxation": {"source": "a calculated one from the Alexandria database", "space_group": "P2_1", "cell": {"a": 6.499, "b": 4.801, "c": 9.611, "beta": 90.08}, "sites": [["Fe", "2a", 0.1052, 0, 0.1349], ["Fe", "2a", 0.1253, 0.9699, 0.6328], ["Fe", "2a", 0.3705, 0.5024, 0.8716], ["Fe", "2a", 0.3721, 0.4849, 0.3782], ["O", "2a", 0.1123, 0.6775, 0.7822], ["F", "2a", 0.1118, 0.2697, 0.9718], ["F", "2a", 0.128, 0.2778, 0.4816], ["F", "2a", 0.131, 0.6921, 0.2717], ["F", "2a", 0.3549, 0.1908, 0.2188], ["F", "2a", 0.3584, 0.806, 0.0311], ["F", "2a", 0.379, 0.7799, 0.5277], ["F", "2a", 0.3856, 0.1807, 0.7316]]}}, "values": {"formation_energy_eV_per_atom": -2.395, "energy_above_hull_meV_per_atom": 38, "band_gap_eV": 1.14, "gap_is_direct": true, "least_direct_gap_eV": 1.14, "density_g_per_cm3": 4.31, "volume_Å3_per_atom": 11.94, "magnetic_order": "antiferromagnetic", "kind_of_order_is_decided_in_this_method": true, "net_moment_μB_per_formula_unit": 0.0, "dimensions_of_bonding": 3, "is_polar": true, "nearest_neighbours_Å": {"Fe–O": 1.81, "Fe–F": 1.96}, "neighbours": {"Fe1 and Fe2": "1 O at 1.81 to 1.93 Å and 5 F at 1.96 to 2.18 Å [FeOF₅ octahedron, uneven bonds, angles 76 to 105°]", "Fe3": "5 F at 2.01 to 2.23 Å and 1 O at 2.04 Å [FeF₅O octahedron, uneven bonds, angles 72 to 111°]", "Fe4": "6 F at 1.97 to 2.11 Å [FeF₆ octahedron, angles 81 to 100°]", "O": "3 Fe (1 at 1.81, 1 at 1.93 and 1 at 2.04 Å)", "F1, F2 and F7": "3 Fe at 2.00 to 2.23 Å", "F3, F4 and F6": "3 Fe at 1.96 to 2.16 Å", "F5": "3 Fe (1 at 2.05, 1 at 2.15 and 1 at 2.20 Å)"}, "shortest_distances_of_other_pairs_Å": {"Fe–Fe": 3.07}, "lowest_mixture_of_other_formulas": [{"formula": "FeF2", "space_group": "P4_2/mnm", "share_of_atoms": 0.75, "formation_energy_eV_per_atom": -2.537, "structure_is_from": "the Materials Project"}, {"formula": "Fe2O3", "space_group": "R-3c", "share_of_atoms": 0.139, "formation_energy_eV_per_atom": -1.703, "structure_is_from": "the Materials Project"}, {"formula": "FeF3", "space_group": "R-3c", "share_of_atoms": 0.111, "formation_energy_eV_per_atom": -2.638, "structure_is_from": "the Materials Project"}], "energy_above_that_mixture_meV_per_atom": 38}, "notes_on_the_results": {"notes": ["Through their 1 O and 5 F, Fe1 to Fe3 each share edges with 2 Fe, and corners with 8 Fe (Fe–O/F–Fe 121 to 137°). Through its 6 F, Fe4 shares edges with 2 Fe, and corners with 8 Fe (Fe–F–Fe 121 to 137°).", "Another structure of this formula, one from the Materials Project in space group Cm, lies 7 meV per atom below the crystal. That structure has a formation energy of −2.402 eV per atom and 11.9 Å³ per atom, and is listed with 12 atoms in its primitive cell. On its own mesh of k-points, that structure's gap is 1.3 eV in r²SCAN+U (a full calculation may find another magnetic order, and a gap that differs by about 1 eV).", "Occupations of the d shells' natural orbitals, out of 1 for each spin, with U = 2.5 eV on Fe: Fe1, majority 1.00 × 2, 0.99 × 3 and minority 0.25, 0.18, 0.16, 0.14, 0.05; Fe2, majority 1.00 × 3, 0.99, 0.98 and minority 0.99, 0.12, 0.05, 0.04 × 2; Fe3, majority 1.00 × 3, 0.99 × 2 and minority 0.99, 0.10, 0.06, 0.04, 0.02; Fe4, majority 1.00 × 3, 0.99 × 2 and minority 0.99, 0.09, 0.06, 0.03 × 2.", "The electrons with a U may settle in several states, and this is the lowest that a search found in this cell.", "The band gap is direct, at the zone-boundary point k = (0, 0.5, 0). Here k is in the reciprocal axes of the conventional cell."]}, "run_times": {"relaxation_and_ground_state": ["The learned potential PET-OMat, first guess at the structure, which DFT may not use (24 atoms): 11 s on 4 vCPUs (Intel Xeon).", "r²SCAN+U single point, 6 runs (24 atoms): from 41 s (18 k-points, spin-polarised, light settings) to 5.8 min (36 k-points, spin-polarised) on 4 vCPUs (Intel Xeon), summing to 14 min.", "r²SCAN+U single point, 73 runs (spin-polarised): from 24 s (48 atoms, 36 k-points, light settings) to 2.6 min (24 atoms, 140 k-points) on 16 vCPUs, summing to 79 min.", "r²SCAN+U search for the lowest filling of the orbitals, 2 runs (24 atoms, 12 k-points, spin-polarised, light settings): 2.0 to 35 min each on 4 vCPUs (Intel Xeon).", "r²SCAN+U relaxation, 6 runs (spin-polarised): from 25 s (24 atoms, 36 k-points, 7 steps) to 4.6 min (24 atoms, 72 k-points, 8 steps) on 16 vCPUs, summing to 12 min.", "r²SCAN+U single point with band energies, 2 runs (24 atoms, 140 k-points, spin-polarised): 1.9 min (bands at 40 k-points) and 2.4 min (bands at 148 k-points) on 16 vCPUs (Intel Xeon).", "Together these used 29 vCPU-hours."]}}